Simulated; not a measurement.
{"formula": "BaFe2Se3", "space_group": "Pm", "property": "lattice thermal conductivity", "of": {"temperature_K": 300}, "method": {"name": "the phonons' Boltzmann equation with three-phonon, four-phonon and isotope scattering but none by spins, and wave-like tunnelling between branches, on forces from r²SCAN+rVV10", "program": "The DFT code, phono3py 4.13 and FourPhonon 1.3, with our own scripts for the force constants", "known_error": "In our test of r²SCAN near 300 K on 7 crystals with such strongly damped phonons, it was typically a factor of 1.4 from the measured value, and mostly too low. None of those was a metal or a magnet, or held hydrogen."}, "notes": ["Those differ slightly, which adds to the error of any difference between the runs, and can by itself fail a check.", "The crystal is taken as perfectly ordered, and any mixing of its elements on one kind of site, as in a solid solution, would usually lower the conductivity, and greatly if their masses differ widely.", "The conductivity is a mean over directions, for the perfect lattice as it is at 0 K, whether or not that survives to this temperature.", "The force constants were fitted to the forces in 70 randomly displaced supercells, with Born charges found by perturbation theory with PBEsol+U, on the crystal as relaxed in that, with a U of 3.5 eV on Fe.", "The forces are those of the antiferromagnetic state that was calculated, at 0 K. Heat that the spins carry is left out, and so is their scattering of phonons. That scattering would lower the lattice's part, above all where the spins are disordered. In our test at 300 K, MnF₂, MnO and MnTe, and NiO and Fe₂O₃ with a U, came out at 0.7 to 1.4 times their measured conductivities, but Cr₂O₃ at 3.4 times.", "The strongest bonds set the cubic forces' share, which says little of a loosely held atom.", "The carriers' medians are weighted by the heat that each mode carries, and that of the free path needn't be the product of the other two. These medians follow whichever modes still carry the heat, so more scattering can raise them.", "The carriers' speed along a direction is only its part that way, and the figures that name no direction are of the mean.", "Branches are counted from the lowest at each wavevector.", "The phonons' mesh has 891 wavevectors, and a listed mode's share of the heat is that of all its equivalent wavevectors together. The modes nearest Γ also stand for the longer waves that the mesh misses, so their shares, and those of the lowest frequencies, depend on the mesh. The four-phonon rates are sampled at random, so the lifetime and share of a mode that is scattered mostly that way can be far off.", "Tunnelling between branches is in the conductivity, and is left out of the shares of the heat and of the medians.", "The grains' walls are taken to scatter every phonon. The values by axis within one grain have the bulk crystal's tunnelling.", "An element's sites are numbered in the order in which the structure lists them.", "The heat capacity and the diffusivity too are the vibrations' alone.", "Wavevectors q are in the reciprocal axes of the conventional cell.", "The remaining notes are on the crystal's structure and ground state.", "r²SCAN's large moments can open a gap in a chalcogenide or pnictide of Fe, Co or Ni that is really a metal, as FeSe is, though a real gap may also be over twice as wide.", "r²SCAN+rVV10 can choose the wrong magnetic order, or give one to a crystal that really has none."], "caution": "Some of these results are doubtful; see the notes after them.", "values": {"conductivity_W_per_m_K": 0.5, "conductivity_by_axis_W_per_m_K": {"a": 0.3, "b": 0.81, "c": 0.34}, "principal_conductivities_W_per_m_K": [0.27, 0.41, 0.81], "isotopically_pure_conductivity_W_per_m_K": 0.5, "conductivity_in_100_nm_grains_W_per_m_K": 0.47, "conductivity_by_axis_within_one_100_nm_grain_W_per_m_K": {"a": 0.28, "b": 0.77, "c": 0.32}, "frequency_below_which_heat_is_carried_in_100_nm_grains_cm-1": {"50%": 56, "90%": 200}, "percent_of_heat_by_the_lowest_three_branches_in_100_nm_grains": 40, "lattice_thermal_diffusivity_mm2_per_s": 0.31, "isochoric_heat_capacity_MJ_per_m3_K": 1.6, "heat_carriers": {"median_free_path_nm": 1.9, "median_speed_km_per_s": 1.2, "median_lifetime_ps": 1.7, "percent_of_heat_capacity_that_carries_half_the_heat": 3.5}, "heat_carriers_along_the_best_direction": {"median_speed_km_per_s": 0.99, "median_lifetime_ps": 1.5, "percent_of_heat_capacity_that_carries_half_the_heat": 3.9}, "heat_carriers_along_the_worst_direction": {"median_speed_km_per_s": 0.69, "median_lifetime_ps": 2.2, "percent_of_heat_capacity_that_carries_half_the_heat": 1.0}, "frequency_below_which_heat_is_carried_cm-1": {"50%": 51, "90%": 194}, "percent_of_heat_by_frequency_cm-1": {"0 to 25": 30, "25 to 50": 19, "50 to 75": 14, "75 to 100": 11, "100 to 125": 5, "125 to 150": 6, "150 to 175": 3, "175 to 200": 3, "200 to 225": 4, "225 to 250": 2, "over 250": 3}, "percent_of_heat_by_branch": {"1": 11, "2": 25, "3": 8, "4": 3, "5": 3, "6": 5, "7 to 36": 45}, "modes_that_carry_the_most_heat": [{"branch": 2, "at": "q = (0, 1/11, 0)", "equivalent_wavevectors": 2, "frequency_cm-1": 12, "speed_km_per_s": 2.1, "lifetime_ps": 28, "percent_of_heat": 2.5}, {"branch": 2, "at": "q = (0, 0, 1/9)", "equivalent_wavevectors": 2, "frequency_cm-1": 10, "speed_km_per_s": 2.0, "lifetime_ps": 34, "percent_of_heat": 2.2}, {"branch": 2, "at": "q = (1/9, 0, 0)", "equivalent_wavevectors": 2, "frequency_cm-1": 11, "speed_km_per_s": 2.1, "lifetime_ps": 28, "percent_of_heat": 1.9}, {"branch": 1, "at": "q = (0, 1/11, 0)", "equivalent_wavevectors": 2, "frequency_cm-1": 10, "speed_km_per_s": 1.8, "lifetime_ps": 23, "percent_of_heat": 1.5}, {"branch": 2, "at": "q = (0, 1/11, 1/9)", "equivalent_wavevectors": 4, "frequency_cm-1": 14, "speed_km_per_s": 1.7, "lifetime_ps": 15, "percent_of_heat": 1.3}, {"branch": 2, "at": "q = (1/9, 0, −1/9)", "equivalent_wavevectors": 2, "frequency_cm-1": 11, "speed_km_per_s": 1.8, "lifetime_ps": 24, "percent_of_heat": 1.3}, {"branch": 2, "at": "q = (1/9, 1/11, 0)", "equivalent_wavevectors": 4, "frequency_cm-1": 14, "speed_km_per_s": 1.8, "lifetime_ps": 9.8, "percent_of_heat": 1.0}, {"branch": 3, "at": "q = (1/9, 0, 0)", "equivalent_wavevectors": 2, "frequency_cm-1": 15, "speed_km_per_s": 2.7, "lifetime_ps": 7.6, "percent_of_heat": 0.9}], "heat_capacity_weighted_anharmonic_linewidth_percent_of_frequency": 6.3, "that_linewidth_without_four_phonon_scattering_percent": 3.9, "cubic_forces_at_classical_thermal_displacements_percent_of_harmonic": 22, "four_phonon_percent_of_heat_carrying_phonons_scattering": 24, "tunnelling_percent_of_conductivity": 33}, "structure": {"cell": {"a": 7.526, "b": 5.403, "c": 7.591, "beta": 106.54}, "sites": [["Ba", "1a", 0, 0, 0], ["Ba", "1b", 0.3607, 0.5, 0.6459], ["Fe", "2c", 0.5244, 0.234, 0.2003], ["Fe", "2c", 0.8362, 0.2366, 0.457], ["Se", "1a", 0.102, 0, 0.4536], ["Se", "1a", 0.4504, 0, 0.9199], ["Se", "1a", 0.5674, 0, 0.4957], ["Se", "1b", 0.2673, 0.5, 0.1927], ["Se", "1b", 0.7815, 0.5, 0.1848], ["Se", "1b", 0.912, 0.5, 0.7267]], "relaxed_in": "r²SCAN+rVV10", "starting_structure": "a calculated one from the Materials Project"}, "ground_state": {"method": "r²SCAN+rVV10", "program": "dft", "energy_above_hull_meV_per_atom": 0, "magnetic_order": "antiferromagnetic"}, "notes_on_the_results": {"notes": ["The direction of the lowest principal value lies 29° from a.", "The conductivity would be 34% higher without four-phonon scattering, and 1% lower in the relaxation-time approximation.", "Our own correction for the longest sound waves, which phono3py's mesh samples poorly, gives 6% of the conductivity.", "Tunnelling isn't calculated again for the mean values without four-phonon scattering, with one isotope of each element and in grains, but is held at 0.16 W/(m K).", "By the fitted force constants, the lowest optical mode at Γ is 28 cm⁻¹, with 80% of its kinetic energy on Se (28% on Se2 and 24% on Se6) and 11% on Ba; and the lowest mode of the waves that double the cell, at q = (0, 0, 1/2), is 16 cm⁻¹, moving the atoms mostly along a, with 70% of its kinetic energy on Se (18% on Se6 and 17% on Se2), 20% on Fe (10% on Fe2) and 11% on Ba. Under 40 cm⁻¹ the fit can be off by tens of cm⁻¹, and can hide a weak instability.", "At 300 K its phonons are strongly damped. Heat then also shifts their frequencies, which is left out, and can change the value by a third or more.", "A separate calculation of its harmonic spectrum, by frozen waves, found no imaginary mode at its own wavevectors.", "The remaining notes are on the crystal's structure and ground state.", "The crystal's relaxation began in space group Cmcm with 12 atoms in the primitive cell, and didn't keep that symmetry."]}, "run_times": {"this_property": ["Drawing of randomly displaced supercells: 2 s on 4 vCPUs (Intel Xeon).", "r²SCAN+rVV10 single point, 74 runs (spin-polarised): from 36 s (72 atoms, 4 k-points) to 3.1 min (120 atoms, 9 k-points) on 16 vCPUs (AMD EPYC), summing to 1.7 h.", "PBEsol+U single point (24 atoms, 24 k-points, spin-polarised): 39 s on 4 vCPUs (AMD EPYC).", "PBEsol+U relaxation (24 atoms, 32 k-points, spin-polarised, 12 steps): 13 min on 16 vCPUs (AMD EPYC).", "PBEsol+U single point (24 atoms, 64 k-points, spin-polarised): 68 s on 16 vCPUs (AMD EPYC).", "PBEsol+U single point with band energies, 2 runs (24 atoms, 64 k-points, spin-polarised): 2.3 min (bands at 33 k-points) and 4.6 min (bands at 88 k-points) on 16 vCPUs (AMD EPYC).", "PBEsol+U DFPT permittivity and Born charges with their ground state (24 atoms, 36 k-points, 288-point k-mesh for the field's response in a reduced basis, spin-polarised): 44 min on 32 vCPUs (Intel Xeon).", "phono3py and FourPhonon, phonon Boltzmann transport with three-phonon scattering and randomly sampled four-phonon processes, after a fit of force constants to given forces (12 atoms, 891 three-phonon q-points): 8.2 min on 16 vCPUs (AMD EPYC).", "Together these used 58 vCPU-hours."]}}